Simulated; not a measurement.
{"formula": "PuPO", "space_group": "Cmcm", "property": "Bader charges", "method": {"name": "r²SCAN, with Bader's analysis of the density", "program": "our DFT code", "known_error": "In our tests on over 100 crystals, our DFT code's and VASP's mean charges of an element differed by 0.01 e in the median, and by about 0.3 e at most, in perchlorates, where our DFT code's match a calculation with all the electrons."}, "notes": ["A Bader charge is not an oxidation state: in a salt it's usually smaller, and in an alloy it also counts how the atoms share the space.", "Our own script averages the atoms' charges, and gives any maximum of the density on a bond between two like atoms of a non-metal or metalloid to those atoms.", "Electrons between the atoms, as in an electride, count as an atom's unless the density has a maximum there.", "The values leave out spin–orbit coupling.", "The remaining notes are on the crystal's structure and ground state.", "A partly filled 5f shell has several states in r²SCAN, and a calculation can end in one that is up to 0.1 eV per atom above the lowest, with another gap and another ranking of the magnetic orders. In our tests, r²SCAN's volumes for metals with moments on plutonium ran from 6% too small to 10% too large.", "The ground state's moments on plutonium are the spins alone, without the orbital moments that spin–orbit coupling brings. The real moments on plutonium, and their order, may be quite different, and in many such metals they vanish.", "DFT can miss strong correlation in the 5f bands of plutonium, so the real states at the Fermi level may be quite different.", "Without a U, r²SCAN can turn an insulating oxide or halide with moments into a metal.", "r²SCAN can give a metal moments that are too large, or that the real one lacks, and can choose the wrong order."], "caution": "The crystal's structure or ground state is in some doubt; see the notes after the results.", "structure": {"cell": {"a": 3.912, "b": 12.844, "c": 3.946}, "sites": [["Pu", "4c", 0, 0.1527, 0.25], ["P", "4c", 0, 0.4595, 0.25], ["O", "4c", 0, 0.7472, 0.25]], "relaxed_in": "r²SCAN", "starting_structure": "a calculated one from the Open Quantum Materials Database"}, "values": {"mean_charges_e": {"Pu": 2.01, "P": -0.72, "O": -1.28}, "mean_basin_volumes_Å3": {"Pu": 17.6, "P": 20.6, "O": 11.3}}, "ground_state": {"method": "r²SCAN", "program": "our DFT code", "energy_above_hull_meV_per_atom": 0, "magnetic_order": "ferromagnetic", "kind_of_order_is_decided_in_this_method": false}, "notes_on_the_results": {"notes": ["The remaining notes are on the crystal's structure and ground state.", "A distortion to a lower symmetry strains the crystal by up to 1.3% and shifts atoms by up to 0.02 Å, which is averaged out in the structure that is given."]}, "run_times": {"this_property": ["Our DFT code, r²SCAN single point with Bader charges (12 atoms, 640 k-points, spin-polarised): 1.7 min on 16 vCPUs (AMD EPYC)."]}}